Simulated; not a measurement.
{"property": "capture of carriers at a defect's level", "host": "β-Ga₂O₃", "formula": "Ga2O3", "space_group": "C2/m", "defect": "Ge on a site of Ga next to an interstitial O", "symbol": "Ge_Ga–O_i", "level": "(+2/+1)", "lies_on": "site 2 of Ga's 2 kinds (6 O at a mean 2.00 Å in the crystal)", "method": "Every value is calculated by DFT, and not measured, in our plane-wave PAW DFT code. Each is under its method's name: the screened hybrid HSE06; DD-r²SCAN, which is r²SCAN with a share of 1/ε∞ = 0.265 of unscreened exact exchange; the middle-range hybrid HISS; or plain r²SCAN, whose gap is too narrow. The cell has 170 sites, on r²SCAN's lattice, with one mean-value k-point and smooth cutoffs centred on 510 eV (HSE06 and HISS) and 540 eV (DD-r²SCAN and r²SCAN). Each charge's start came from a search of many sites, shapes and spins in r²SCAN and HSE06, on an earlier build. HSE06 relaxed those starts. To find two states that a downhill path joins, one charge's structure is then given the other charge and relaxed. Each method relaxed both states at those spins, and followed each along the line through the minima, with closed shells kept unpolarised. Lower electronic states were searched for at both minima's structures, and not at the other points. The points take a looser SCF tolerance than the default, which moved a test's energy by under 0.2 meV. Where the carrier leaves its orbital on the defect, the difference of the two curves is extended as a straight line. Levels have Kumagai and Oba's correction (Phys. Rev. B 89, 195205), and count from that method's own band edges. The ions beyond the cell are added, as a second vibration that a point charge displaces, to the relaxation energies, Huang–Rhys factors, light, barriers and cross-sections. Cross-sections follow Alkauskas, Yan and Van de Walle (Phys. Rev. B 90, 075202), on each method's anharmonic curves. All take HSE06's electron–phonon coupling with the bands within 26 meV of the edge, uncorrected for the cell's charge, and a point charge's Sommerfeld factor at HSE06's harmonic mean mass. That analysis is by our own code. There is no spin–orbit coupling, dispersion term, vibrational entropy or narrowing of the gap by vibrations.", "lab_check": {"result": "This kind missed most of the marks that were set before it was compared with measurements. Only its levels passed. The figures are HSE06's, mostly for Si, Ge and GaN, and no gate oxide or silicon nitride was checked.", "levels": "Passed in HSE06 and DD-r²SCAN, and missed in the other two. 55 of 57 were found, and missed by 0.13 eV on average (10% of the gap), and by up to 0.67. DD-r²SCAN's missed by 0.13, HISS's by 0.18 and r²SCAN's by 0.28. Differences within a host missed by 0.14 eV, which is 90% of their mean size, though those over 0.2 eV had the right sign in 93% of pairs. The only three in oxides (Ga₂O₃ and ZnO) were all about 0.4 eV too shallow (34 to 71% of their depth). HSE06's gaps of GaN and AlN are 8% too narrow, and the other hybrids' 5 to 16% too wide. Oxides' gaps may be further off.", "relaxation_energies": "Missed. 20 were too large by 0.17 eV on average (53% of the measured mean), as an offset and not a factor, and the other hybrids' were larger still. In GaN about 0.07 eV of that comes from how the measured ones are defined. Changes within a host were good to 28%, and those over 0.1 eV had the right sign in 96% of pairs. Ten phonon energies were 37% too low, largely as they leave out the ions beyond the cell.", "light": "Missed. All 16 energies were too low, by 0.45 eV on average (17%; DD-r²SCAN's missed by 12% and HISS's by 11%) and by up to 1.3 in ZnO, though changes over 0.2 eV within a host all had the right sign. Ten widths in GaN were within 11% on average, but their order was unreliable.", "cross_sections": "Missed badly. 30 of 44 got a value. The 16 that release under three times their relaxation energy were off by a median factor of 10, and by up to 10⁵. The other 14 were off by a median factor of about 6,000, and by up to 10¹⁰ or more, nearly all too low, as were all 7 at attractive centres.", "barriers": "Missed. The cross-sections' own had a value for only 11, which missed by 0.02 eV on average, or as much as their size. Of the 16 classical barriers on the curves, 8 were under 0.1 eV, and the rest were 0.12 to 2.3 eV. So a high barrier or a small cross-section here doesn't show that the real capture is slow."}, "known_error": "A random sample, of 69 levels of 25 defects, was repeated in HSE06 in a cell about twice as large, at one k-point. In gaps over 2 eV the levels moved by 0.3% of the gap on average, the relaxation energies by 1.5% of their mean and the barriers by 5% of theirs. In narrower gaps those were 1.3%, 7% and 27%, the last mostly in a few cases. Cross-sections typically moved under twofold, but at worst by over 10⁵ (in Ge). By the later, fuller set of those repeats, about one in nine distances between the minima, and one in seven Huang–Rhys factors, moved by 10% or more. Searching 26 crossings in all coordinates changed their barriers by about 20% of their mean, and lowered 5 by over 0.1 eV. In a small cell, VASP's HSE06 repeated 172 sums of the two relaxation energies to 0.3% of their mean in the wider gaps, and to 0.5% in the narrower. In one more it ended in another electronic state, and was 55% higher. A barrier that rests on an extended curve is rough. Searching 61 defects again, with three times the random moves, found a lower state at 7 of their 183 stable charges (4%).", "definitions": "Q is the mass-weighted distance along the straight line from the higher charge's minimum (x = 0) to the lower's (x = 1). A charge's relaxation energy is its energy at the other's structure above its own minimum. Its phonon energy is from the cell's curvature along Q about that minimum, and its Huang–Rhys factor counts the phonons in its relaxation. A barrier on the curves is the least classical energy at which the two states meet, with the carrier at its band's edge. Tunnelling or a crossing off the line can make a real activation energy far lower, and a repulsive centre's field adds to it. Marcus's is (released − λ)²/4λ, for the mean relaxation energy λ, where the two are within twofold. A capture is inverted if it releases more than the final charge's relaxation energy. Light's energies are vertical ones, between the level and that band's edge. They're given where they lie in the gap and both charges keep the carrier on the defect, and don't show that it glows. A width is at half height, for a Gaussian. It takes one vibration along the line for all those in the cell, and so is narrower than they would give wherever soft and stiff ones both take part. A cross-section is for direct capture by many phonons alone, into one final structure, and is the coefficient over √(3kT/m), with the density-of-states mass. It leaves out capture through excited or hydrogen-like states, other vibrations, Auger capture and light, so a real one can be far larger. The carrier is taken to be in its band, though many oxides trap holes by themselves. A host's atom between the sites, with an empty site beside it, has sometimes just swung aside by about 1 Å, with its bonds whole. A small v is a vacancy.", "notes_with_values_in_HSE06_unless_they_name_another_method": ["In this host HSE06 traps a hole with no defect, about 0.24 eV from its band's edge. So a defect binds one only by as much as its level is deeper than that.", "Some of these results are doubtful; see the notes after them."], "band_gap_eV": {"HSE06": 4.21, "DD-r²SCAN": 5.54, "HISS": 5.39, "r²SCAN": 3.02}, "level_above_valence_band_eV": {"HSE06": 0.79, "DD-r²SCAN": 1.42, "HISS": 1.29, "r²SCAN": 0.0}, "distance_between_the_minima_u½Å": {"HSE06": 3.49, "DD-r²SCAN": 3.42, "HISS": 3.44, "r²SCAN": 3.21}, "longest_move_of_an_atom_Å": {"HSE06": 0.38, "DD-r²SCAN": 0.38, "HISS": 0.38, "r²SCAN": 0.38}, "part_of_each_relaxation_energy_from_ions_beyond_the_cell_eV": 0.3, "states": [{"charge": 2, "net_spin_μB": 1, "structure_in_HSE06": "One Ge lies on a 6-fold site of Ga, with 6 O at 1.83 to 1.95 Å. One O lies 0.80 Å from a 3-fold site of O, with 1 O at 1.29 Å and 1 Ge at 1.95 Å. Those two atoms are 1.95 Å apart.", "relaxation_is_a_rough_one_from_an_extended_curve_in": "HSE06 and r²SCAN", "relaxation_energy_eV": {"HSE06": 1.54, "DD-r²SCAN": 1.64, "HISS": 1.72, "r²SCAN": 1.12}, "phonon_energy_meV": {"HSE06": 27, "DD-r²SCAN": 29, "HISS": 29, "r²SCAN": 27}, "Huang_Rhys_factor": {"HSE06": 49.0, "DD-r²SCAN": 51.0, "HISS": 53.0, "r²SCAN": 34.0}}, {"charge": 1, "net_spin_μB": 0, "structure_in_HSE06": "One Ge lies on a 6-fold site of Ga, with 6 O at 1.83 to 1.97 Å. One O lies 0.83 Å from a 3-fold site of O, with 1 O at 1.40 Å and 1 Ge at 1.83 Å. Those two atoms are 1.83 Å apart.", "relaxation_energy_eV": {"HSE06": 1.87, "DD-r²SCAN": 1.95, "HISS": 2.0, "r²SCAN": 1.58}, "phonon_energy_meV": {"HSE06": 40, "DD-r²SCAN": 41, "HISS": 41, "r²SCAN": 39}, "Huang_Rhys_factor": {"HSE06": 43.0, "DD-r²SCAN": 44.0, "HISS": 45.0, "r²SCAN": 37.0}}], "electron_capture": {"reaction": "Ge_Ga–O_i(+2) + e⁻ → Ge_Ga–O_i(+1)", "centre": "attractive", "energy_released_eV": {"HSE06": 3.41, "DD-r²SCAN": 4.12, "HISS": 4.1, "r²SCAN": 3.02}, "Marcus's_barrier_eV": {"HSE06": 0.43, "DD-r²SCAN": 0.75, "HISS": 0.67, "r²SCAN": 0.52}, "emitted_light_eV": {"HSE06": 1.55, "DD-r²SCAN": 2.16, "HISS": 2.1, "r²SCAN": 1.45}, "its_width_at_0_K_eV": {"HSE06": 0.57, "DD-r²SCAN": 0.59, "HISS": 0.6, "r²SCAN": 0.53}, "doubts_on_the_cross_section": "An attractive centre often captures much faster through its hydrogen-like states.", "direct_multiphonon_cross_section_at_300_K_cm²": {"HSE06": 8.9e-21, "DD-r²SCAN": "under 1e-24", "HISS": 3e-24, "r²SCAN": 7.8e-21}, "in_HSE06": {"coupling_eV_per_u½Å": 0.014, "coupling_taken_at": "Ge_Ga–O_i(+2)", "Sommerfeld_factor_at_300_K": 15.0, "coefficient_at_300_K_cm³_per_s": 2e-13, "cross_section_cm²": {"150 K": 1.4e-21, "450 K": 5.4e-20}, "its_activation_energy_near_300_K_eV": 0.1}}, "hole_capture": {"reaction": "Ge_Ga–O_i(+1) + h⁺ → Ge_Ga–O_i(+2)", "centre": "repulsive", "energy_released_eV": {"HSE06": 0.79, "DD-r²SCAN": 1.42, "HISS": 1.29, "r²SCAN": 0.0}, "barrier_rests_on_an_extended_curve_in": "HSE06 and r²SCAN", "barrier_on_the_curves_eV": {"DD-r²SCAN": 0.01, "HISS": 0.04}, "Marcus's_barrier_eV": {"HSE06": 0.12, "DD-r²SCAN": 0.02, "HISS": 0.04, "r²SCAN": 0.34}, "absorbed_light_that_frees_the_carrier_eV": {"HSE06": 2.66, "DD-r²SCAN": 3.38, "HISS": 3.29, "r²SCAN": 1.57}, "doubts_on_the_cross_section": "The coupling along the line is very weak, as it is where symmetry forbids it, so other vibrations, or a band just past the edge, may carry the capture. A point charge overstates the repulsion of so heavy or weakly screened a carrier.", "direct_multiphonon_cross_section_at_300_K_cm²": {"HSE06": 1.9e-22, "DD-r²SCAN": 7.4e-21, "HISS": 2.9e-21, "r²SCAN": "under 1e-24"}, "its_range_among_the_hybrids_in_decades": 1.6, "in_HSE06": {"coupling_eV_per_u½Å": 0.004, "coupling_taken_at": "Ge_Ga–O_i(+2)", "Sommerfeld_factor_at_300_K": 1.4e-05, "coefficient_at_300_K_cm³_per_s": 1.2e-15, "cross_section_cm²": {"150 K": 1.6e-24, "450 K": 2.1e-21}, "its_activation_energy_near_300_K_eV": 0.17}}, "agreement_between_methods": {"the_level_lies": {"in the gap's lower half": "HSE06, DD-r²SCAN and HISS", "outside the gap": "r²SCAN"}, "the_lower_barrier_on_the_curves_is": {"the hole's": "HSE06, DD-r²SCAN, HISS and r²SCAN"}, "the_electron's_capture_is": {"inverted": "HSE06, DD-r²SCAN, HISS and r²SCAN"}, "the_hole's_capture_is": {"not inverted": "HSE06, DD-r²SCAN, HISS and r²SCAN"}, "range_of_λ_among_the_hybrids_as_percent_of_its_mean": 9}, "atoms_in_HSE06": {"orbital_that_takes_the_carrier": "By Löwdin's projections at x = 0.5 and one k-point, which can make like atoms differ, it has 42% on O1 (mostly p) and 39% on O2 (mostly p), and 1% on the half of the atoms that is furthest from the defect.", "bonds_and_near_distances_that_change_most_Å_from_+2_to_+1": ["Ga1–O2 2.127 → 1.874", "Ga2–O2 2.064 → 1.934", "O6–Ga3 2.117 → 1.994", "O1–Ge1 1.952 → 1.834", "O1–O2 1.288 → 1.398", "Ga2–O7 2.159 → 2.227"], "columns": "atom | place at x = 0, in Å from the defect's middle | move to x = 1, in Å | moments at x = 0 and 1, in μB | Bader charges likewise", "nearest_atoms": ["Ge1 | 0.30 0.48 -0.79 | -0.05 -0.03 0.07 | 0.01 0.00 | 2.58 2.58", "O1 | -0.30 -0.48 0.79 | -0.28 -0.08 -0.25 | 0.45 0.00 | -0.38 -0.69", "O2 | -0.08 -1.74 0.96 | 0.24 0.04 -0.08 | 0.43 0.00 | -0.41 -0.73", "O3 | 0.46 1.79 -2.06 | 0.00 0.00 0.04 | 0.00 0.00 | -1.34 -1.34", "O4 | 2.08 0.31 -0.26 | -0.02 -0.01 0.01 | 0.01 0.00 | -1.33 -1.33", "O5 | 0.01 1.85 0.47 | -0.03 0.04 0.01 | 0.01 0.00 | -1.32 -1.33", "O6 | -1.57 0.36 -1.25 | -0.06 0.09 -0.09 | 0.01 0.00 | -1.33 -1.33", "O7 | 0.45 -1.12 -1.86 | -0.02 0.01 -0.04 | 0.00 0.00 | -1.33 -1.33", "Ga1 | 0.60 -1.30 2.92 | -0.07 -0.01 -0.25 | 0.01 0.00 | 1.98 2.00", "Ga2 | 0.32 -2.92 -0.69 | -0.01 0.01 0.07 | 0.01 0.00 | 2.04 2.06", "Ga3 | -1.50 1.86 -2.74 | -0.01 0.00 0.00 | 0.00 0.00 | 2.05 2.05"]}, "curves_in_HSE06": {"columns": "x | Q in u½Å | the cell's energy in eV above its own minimum, of Ge_Ga–O_i(+2) | of Ge_Ga–O_i(+1). Brackets mark a point that the curve leaves out, as one charge's electrons are changing their state there or before it, and a dash one that wasn't obtained.", "points": ["-1.33 | -4.64 | 2.604 | (5.662)", "-1.02 | -3.57 | 1.430 | 4.355", "-0.72 | -2.51 | 0.647 | 3.364", "-0.36 | -1.25 | 0.144 | 2.422", "0.00 | 0.00 | 0.000 | 1.572", "0.25 | 0.87 | 0.067 | 1.002", "0.50 | 1.74 | 0.279 | 0.497", "0.75 | 2.62 | 0.657 | 0.136", "1.00 | 3.49 | (1.117) | 0.000", "1.26 | 4.39 | (1.344) | 0.161", "1.50 | 5.22 | – | 0.604", "1.75 | 6.12 | – | 1.390", "2.04 | 7.10 | – | 2.572"]}, "host_crystal": {"primitive_cell_Å": ["0.0000 3.0398 0.0000", "-1.3888 0.0000 5.6410", "6.1283 -1.5199 0.0022"], "supercell_matrix": [[-2, -2, -1], [-4, 1, 0], [1, -1, -2]], "nearest_image_Å": 12.6, "means_over_directions_in_r²SCAN": {"optical_permittivity": 3.78, "static_permittivity": 11.0, "mean_longitudinal_optical_phonon_meV": 80}, "masses_of_one_band_and_valley_in_HSE06": {"electron": {"density_of_states": 0.27, "harmonic_mean": 0.27}, "hole": {"density_of_states": 3.7, "harmonic_mean": 3.6}}}, "notes_on_the_results": {"notes_with_values_in_HSE06_unless_they_name_another_method": ["This Ge_Ga–O_i(+2) lies 0.08 eV above the lowest that was found at that charge, which lies on site 1 of Ga's 2 kinds (4 O at a mean 1.84 Å in the crystal). The level between the two charges' lowest states, which needs a change of site, is at 0.88 eV from the valence band's edge.", "In the search for starts this pair at +2 lay above its separated parts at every Fermi level, so there it isn't bound, and would last only while they can't move.", "In r²SCAN the level lies outside the gap, so one of the two charges would give up its carrier to a band."]}, "run_times": ["HSE06 relaxation and search for lower electronic states in our DFT code, 4 runs (171 atoms): 21 to 45 s each on one H100.", "HSE06 in our DFT code: both charges' relaxations, the points of both curves, and the searches for lower electronic states (171 atoms): 226 s on one H100.", "HSE06 relaxation of the perfect supercell, and band edges in the primitive cell, in our DFT code (170 atoms): 19 s on one H200.", "HSE06 electron–phonon couplings with the band edges in our DFT code (171 atoms): 115 s on one H100.", "DD-r²SCAN in our DFT code: both charges' relaxations, the points of both curves, and the searches for lower electronic states (171 atoms): 270 s on one H100.", "DD-r²SCAN relaxation of the perfect supercell, and band edges in the primitive cell, in our DFT code (170 atoms): 17 s on one H200.", "HISS in our DFT code: both charges' relaxations, the points of both curves, and the searches for lower electronic states (171 atoms): 276 s on one H100.", "HISS relaxation of the perfect supercell, and band edges in the primitive cell, in our DFT code (170 atoms): 51 s on one H200.", "r²SCAN in our DFT code: both charges' relaxations, the points of both curves, and the searches for lower electronic states (171 atoms): 1,217 s on 32 vCPUs (AMD EPYC 9755).", "r²SCAN relaxation of the perfect supercell, and band edges in the primitive cell, in our DFT code (170 atoms): 20 s on 32 vCPUs (AMD EPYC)."]}